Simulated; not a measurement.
{"formula": "BaIrO3", "space_group": "Cmcm", "property": "orbital make-up of the electronic states", "method": {"name": "r²SCAN, with Löwdin's projections of the states", "program": "our DFT code", "known_error": "In our tests on 61 crystals, our DFT code and VASP agreed within 0.05 eV on a centre and 1 point on a share nine times in ten, but another choice of orbitals often changes a share by 10 to 60% of itself, and typically moves a centre by 0.1 eV, or by 0.3 for an early metal's d and 0.7 for a metal's p."}, "notes": ["Our DFT code projects the states on free atoms' orbitals, made orthogonal by Löwdin's method, and our own script averages over energy, so counts and shares are approximate.", "A shell's centre is the mean energy of the middle 80% of its filled states, over all its element's atoms, and its marks are the means around their 10% and 90% points. Its count includes its share of the bonds, so a formally empty shell has one too.", "What a shell has below the lowest energy that is counted, as in the 2s bands of N, O and F, is left out, so its count can be short.", "Energies are from the Fermi level, and states are counted down to −12 eV, or −17 for Ba 5p. A shell may have gaps between its marks, so its centre is a mean and needn't be a level. Weight in a distant band can pull a mark far out, and the centre too.", "Densities of states are of both spins, and are converged to about 5%, except beside narrow peaks and in dips. Those at the Fermi level are averaged over about 0.1 eV, so beside a steep edge they take in its tail.", "The rest of the states lies in shells that aren't named, such as most elements' outer s, or in no orbital, as between the atoms. Most metals' empty p shells aren't projected on, so their neighbours' counts and shares take in part of that weight.", "The empty d shell of Ba is projected on for the shares, and not for the counts.", "The d shell of Ba is wide enough to take in part of the neighbours' states, so its weight at the Fermi level can be too high.", "These states are calculated without spin–orbit coupling, which would split Ba 5p and Ir 5d.", "The remaining notes are on the crystal's structure and ground state.", "Without a U, r²SCAN can turn an insulating oxide or halide with moments into a metal.", "r²SCAN can give a metal moments that are too large, or that the real one lacks, and can choose the wrong order."], "caution": "The crystal's structure or ground state is in some doubt; see the notes after the results.", "structure": {"cell": {"a": 3.29, "b": 10.733, "c": 7.642}, "sites": [["Ba", "4c", 0, 0.2482, 0.25], ["Ir", "4a", 0, 0, 0], ["O", "4c", 0, 0.9455, 0.25], ["O", "8f", 0, 0.3879, 0.5402]], "relaxed_in": "r²SCAN", "starting_structure": "a calculated one from the Alexandria database"}, "values": {"filled_shells": {"Ba 5p": {"electrons_per_atom": 5.8, "centre_eV": -12.17, "lower_mark_eV": -13.1, "upper_mark_eV": -9.8}, "Ir 5d": {"electrons_per_atom": 6.7, "centre_eV": -3.56, "lower_mark_eV": -6.8, "upper_mark_eV": -0.6}, "O 2p": {"electrons_per_atom": 4.9, "centre_eV": -4.17, "lower_mark_eV": -6.7, "upper_mark_eV": -1.6}}, "states_at_the_fermi_level_per_eV_per_atom": 0.31, "mean_states_per_eV_per_atom_in_ranges_from_the_fermi_level": {"−1.5 to 0 eV": 0.5, "−0.3 to 0 eV": 0.4, "0 to 0.3 eV": 0.25, "0 to 1.5 eV": 0.13}, "shares_at_the_fermi_level_percent": {"Ir 5d": 56, "O 2p": 39, "Ba 5d": 1, "the rest": 3}, "states_at_the_fermi_level_per_eV_per_atom_of_its_element": {"Ba 5d": 0.019, "Ir 5d": 0.88, "O 2p": 0.2}}, "ground_state": {"method": "r²SCAN", "program": "our DFT code", "energy_above_hull_meV_per_atom": 76, "magnetic_order": "antiferromagnetic", "kind_of_order_is_decided_in_this_method": false}, "notes_on_the_results": {"notes": ["Within 1.5 eV of the Fermi level the density of states, per eV and atom and averaged over about 0.1 eV, is highest (0.68) at −1.20 eV. It stays above half of that from −1.93 to −0.12 eV, which reaches beyond those 1.5 eV. Within 1.5 eV of the Fermi level it is lowest (0.000) at +1.30 eV.", "The remaining notes are on the crystal's structure and ground state.", "The crystal lies 76 meV per atom above another structure of this formula, one from our own calculations in space group Pnma.", "Another structure of this formula, a measured one (COD 4124001) in space group C2/m, lies 65 meV per atom below the crystal.", "The magnetic order is undecided, since the lowest states are too close to rank with confidence.", "The moments vanish in a run with spin–orbit coupling, so the magnetic order that is given may exist only without it."]}, "run_times": {"this_property": ["Our DFT code, r²SCAN single point with density of states, 2 runs (20 atoms, 363 k-points, 2,205-point k-mesh for the density of states, spin-polarised): 4.8 to 5.0 min each on 16 vCPUs (Intel Xeon).", "Of these, the runs added for the analysis of the shells (methods run: r²SCAN) used 80 vCPU-minutes.", "Of these, the runs added for the analysis of the Fermi level (methods run: r²SCAN) used 76 vCPU-minutes.", "A calculation may also rest on runs that weren't added for it."]}}